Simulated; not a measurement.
{"formula": "Cu4(PO4)3", "space_group": "P-1", "property": "relaxed structure and formation energy", "method": {"name": "r²SCAN", "program": "dft", "known_error": "On oxides and halides in our tests, it missed measured formation enthalpies by 0.07 eV per atom and volumes by 1% on average. Its competing phases and elements may have used any of our builds. Put on one zero, their energies agreed within 0.13 meV per atom in nine of ten, but about one magnetic run in fifty ended in another state."}, "notes": ["The hull is built from a list of measured and predicted phases of these elements, in the same method. Most of those were relaxed by a learned potential and then loosely by DFT, which in a few left the potential's cell as it was.", "In our tests the cohesive energies of 22 transition metals missed by 0.4 eV per atom on average, and a compound carries its elements' errors in proportion.", "A label such as Cu1 counts that element's sites, in the structure's order.", "The formation energy is relative to fcc Cu, black P (measured enthalpies usually start from red P or else from white P, which lies higher) and O₂ molecules.", "Its gap is called direct or indirect in the zone of the magnetic cell, which is twice as large as the crystal's primitive cell and folds its bands.", "r²SCAN can choose the wrong magnetic order, or give one to a crystal that really has none."], "caution": "Some of these results are doubtful; see the notes after them.", "structure": {"cell": {"a": 7.514, "b": 7.739, "c": 9.42, "alpha": 111.25, "beta": 112.07, "gamma": 89.75}, "sites": [["Cu", "2i", 0.0256, 0.3076, 0.4958], ["Cu", "2i", 0.239, 0.0231, 0.9119], ["Cu", "2i", 0.2878, 0.4413, 0.9641], ["Cu", "2i", 0.3443, 0.1856, 0.3592], ["P", "2i", 0.0003, 0.7329, 0.9072], ["P", "2i", 0.3, 0.0402, 0.6201], ["P", "2i", 0.3825, 0.6439, 0.7493], ["O", "2i", 0.0597, 0.5406, 0.8826], ["O", "2i", 0.0927, 0.2454, 0.2595], ["O", "2i", 0.1442, 0.2459, 1.0035], ["O", "2i", 0.1528, 0.8641, 0.512], ["O", "2i", 0.1763, 0.5583, 0.6144], ["O", "2i", 0.1716, 0.8975, 0.0222], ["O", "2i", 0.2569, 0.1857, 0.5365], ["O", "2i", 0.2757, 0.1473, 0.7882], ["O", "2i", 0.3921, 0.8541, 0.849], ["O", "2i", 0.4414, 0.543, 0.8736], ["O", "2i", 0.4672, 0.3713, 0.3232], ["O", "2i", 0.5068, 0.0075, 0.6511]], "relaxed_in": "r²SCAN", "before_relaxation": {"source": "a calculated one from the Alexandria database", "space_group": "P-1", "cell": {"a": 7.633, "b": 7.895, "c": 9.568, "alpha": 110.54, "beta": 112.45, "gamma": 90.2}, "sites": [["Cu", "2i", 0.0275, 0.304, 0.4867], ["Cu", "2i", 0.2425, 0.0172, 0.9122], ["Cu", "2i", 0.2549, 0.4032, 0.9095], ["Cu", "2i", 0.3463, 0.1828, 0.351], ["P", "2i", 0.0016, 0.7405, 0.9188], ["P", "2i", 0.2955, 0.0386, 0.6155], ["P", "2i", 0.3779, 0.638, 0.7469], ["O", "2i", 0.0607, 0.553, 0.8986], ["O", "2i", 0.0967, 0.242, 0.2496], ["O", "2i", 0.1372, 0.2357, 0.9891], ["O", "2i", 0.1442, 0.867, 0.5123], ["O", "2i", 0.1703, 0.5585, 0.6078], ["O", "2i", 0.1742, 0.9013, 0.0282], ["O", "2i", 0.2541, 0.1795, 0.5281], ["O", "2i", 0.2801, 0.1438, 0.7852], ["O", "2i", 0.3914, 0.8431, 0.8497], ["O", "2i", 0.4265, 0.5224, 0.8551], ["O", "2i", 0.4722, 0.372, 0.3247], ["O", "2i", 0.4991, 0.0016, 0.6436]]}}, "values": {"formation_energy_eV_per_atom": -1.607, "energy_above_hull_meV_per_atom": 59, "cohesive_energy_eV_per_atom": 4.76, "band_gap_eV": 0.39, "gap_is_direct": true, "least_direct_gap_eV": 0.39, "density_g_per_cm3": 3.83, "volume_Å3_per_atom": 12.31, "magnetic_order": "antiferromagnetic", "kind_of_order_is_decided_in_this_method": true, "net_moment_μB_per_formula_unit": 0.0, "dimensions_of_bonding": 3, "is_polar": false, "nearest_neighbours_Å": {"P–O": 1.51, "Cu–O": 1.82}, "neighbours": {"Cu1": "5 O (4 at 1.85 to 2.01 and 1 at 2.35 Å) [distorted CuO₅ trigonal bipyramid]", "Cu2": "4 O (1 at 1.82, 2 at 1.85 and 1 at 1.90 Å) [CuO₄ square, angles 82 to 95°]", "Cu3": "5 O at 1.88 to 2.26 Å", "Cu4": "4 O (1 at 1.86, 2 at 1.91 and 1 at 2.01 Å) [CuO₄, with angles of 85 to 144°]", "P1, P2 and P3": "4 O at 1.51 to 1.58 Å", "O1, O4, O6, O9, O11 and O12": "1 P at 1.51 to 1.56 Å and 1 Cu at 1.82 to 1.91 Å (P–O–Cu 114 to 146°)", "O2 and O8": "1 P at 1.53 to 1.58 Å and 2 Cu (1 at 1.85 to 1.91 and 1 at 2.26 to 2.35 Å)", "O3, O5, O7 and O10": "1 P at 1.54 to 1.58 Å and 2 Cu at 1.90 to 2.08 Å"}, "shortest_distances_of_other_pairs_Å": {"Cu–Cu": 2.98}, "lowest_mixture_of_other_formulas": [{"formula": "Cu3(PO4)2", "space_group": "P-1", "share_of_atoms": 0.684, "formation_energy_eV_per_atom": -1.667, "structure_is_from": "the Materials Project"}, {"formula": "Cu2P2O7", "space_group": "C2/c", "share_of_atoms": 0.289, "formation_energy_eV_per_atom": -1.811, "structure_is_from": "the Materials Project"}, {"formula": "O2", "space_group": "C2/m", "share_of_atoms": 0.026, "formation_energy_eV_per_atom": -0.028, "structure_is_from": "the Materials Project"}], "energy_above_that_mixture_meV_per_atom": 59}, "notes_on_the_results": {"notes": ["DFT reaches this structure both by itself and after a learned potential has taken the relaxation's first steps. No distortion of lower symmetry was looked for, except any that an order of spins or orbitals brings, so the crystal may be unstable against one.", "The crystal's relaxation moved far from the starting structure.", "Through their 5 O, Cu1 and Cu3 each share edges with 2 Cu, and corners with 5 P. Through their 4 O, Cu2 and Cu4 each share an edge with 1 Cu, and corners with 4 P. Through its 4 O, each P shares corners with 6 Cu.", "Another structure of this formula, one from the Materials Project in space group C2/c, lies 12 meV per atom below the crystal. That structure has a formation energy of −1.619 eV per atom and 11.2 Å³ per atom, and is listed with 38 atoms in its primitive cell. On its own mesh of k-points, that structure's gap is zero in r²SCAN (a full calculation may find another magnetic order, and a gap that differs by about 1 eV).", "Without a U, the gap in r²SCAN of a compound with moments on an open d shell can be several times too narrow."]}, "run_times": {"relaxation_and_ground_state": ["The learned potential PET-MAD, first guess at the structure, which DFT may not use (38 atoms): 33 s on 4 vCPUs (AMD EPYC).", "r²SCAN single point, 57 runs: from 9 s (38 atoms, 48 k-points, light settings) to 3.1 min (76 atoms, 48 k-points, spin-polarised) on 16 vCPUs, summing to 51 min.", "r²SCAN relaxation, 2 runs (38 atoms, spin-polarised): 76 s (3×3×3 k-mesh, 11 steps) and 7.4 min (96 k-points, 17 steps) on 16 vCPUs (Intel Xeon).", "r²SCAN single point with band energies, 2 runs (76 atoms, 48 k-points, spin-polarised): 2.0 min (bands at 46 k-points) and 5.5 min (bands at 70 k-points) on 16 vCPUs.", "Together these used 18 vCPU-hours."]}}